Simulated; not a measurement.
{"title": "On bare bixbyite Y₂O₃(111), one Y atom takes 1 SCH₃", "sort": "removal by an acid", "process": "A model of a step in thermal atomic layer etching. Materials and reagents are varied systematically, so this pair needn't be a known or workable etch.", "surface": "bare bixbyite Y₂O₃(111). The reacting atom is one of the top Y atoms, chosen for its low coordination. It starts with 5 O as neighbours.", "notation": "Each energy is that of its equation's right side less the left, so it's negative where energy is released. What isn't in square brackets is a gas.", "series": [{"series": "On oxides, a metal atom takes 1 SCH₃", "what_changes": "the surface", "here": "bare bixbyite Y₂O₃(111)"}, {"series": "On the (111) face of a bixbyite oxide, a metal atom takes 1 SCH₃", "what_changes": "the compound", "here": "Y₂O₃"}, {"series": "On bare bixbyite Y₂O₃(111), one Y atom takes 1 of an anionic ligand", "what_changes": "the ligand", "here": "SCH₃"}, {"series": "On bare bixbyite Y₂O₃(111), one Y atom takes one SCH₃ after another", "what_changes": "their number", "here": 1}], "method": {"slab": "The slab was cut from the bulk crystal, with 3 trilayers, of which the lowest is held. Its back is bare and relaxed. For this record DFT relaxed all but the 40 held atoms of the slab's 120 (Y₄₈O₇₂), in a periodic cell of 14.97 by 14.97 Å at 120° (1.94 nm²) that is 27.5 Å high.", "dft": "Plane-wave PAW DFT in our DFT code, with a cutoff of 570 eV (around which the plane waves fade out), the Γ point alone, Gaussian smearing of 0.02 eV and a dipole correction. Each gas is one molecule in a box, at the same cutoff. Structures were converged on r²SCAN+rVV10's own forces, to 0.03 eV/Å unless a doubt says otherwise, by our optimiser, in which a learned potential only chooses the next point. Each energy is then a single point with a search for lower electronic states, magnetic ones included. The values in HSE06-D3(BJ), rev-vdW-DF2, RPBE and ωB97M-V are such single points on r²SCAN+rVV10's structures, and not those methods' own minima or saddles. RPBE has no dispersion term, so can put a state that dispersion binds, as it does a large adsorbed molecule, far too high.", "search": "Each changed surface was searched with the potential PET-MAD-S 1.6, learned from r²SCAN without spin, with D3(BJ) added, in 624 relaxations from random starts, short hot dynamics, ligands placed anew, hops of anions and hops of protons. Only forms in which every ligand is whole and bonded to the reacting atom, and no other metal atom has moved by over 1.6 Å, were counted. Those counts include a deeper search, from new starts and with more moves of anions, for the surface with 1 SCH₃ on its Y atom and 1 H on its O atoms. Molecules' shapes and spins were searched with the learned potential OrbMol-v2. DFT relaxed the lowest one or few of each, and its own lowest is given. A lower form may exist."}, "known_errors": ["This sort missed our check against whether acetylacetone etches oxide powders continuously, a little or not at all, which tests only an order. Over 9 cases, the energy of an atom's whole removal from one flat face in r²SCAN+rVV10 put 7 of 20 like pairs (35%) in the measured order, where the mark was 75% and chance gives 50%. So these energies alone don't tell which oxides an acid etches. No other acid was tested. Split afterwards, 4 of 6 pairs of one valence were right, but only 3 of the other 14. The likely reason is that these energies lack the entropy of the gas that is used up, and so favour a metal that takes more ligands.", "A search with twice the effort and another seed led DFT to a form of one of the changed surfaces over 0.1 eV lower in 11 of 46 repeated cases (by up to 1.33 eV). Those repeats were made without any deeper search. On halides, slabs with 1.5 to 2.1 times the atoms changed 12 cases' energies by 0.076 eV on average (2.1% of their mean size), and by at most 0.22. VASP, on the same structures and where it found the same total moments, changed 26 cases' energies by 0.035 eV on average (1.3% of their mean size), and by at most 0.18. A finer k-mesh changed 24 cases' energies by 0.007 eV on average (0.2% of their mean size), and by at most 0.08.", "With two or more ligands on the atom, one search alone can miss a far lower form. ", "Molecules and crystals passed our check of the changes between like cases, against measured or tabulated enthalpies, which include the vibrations that these energies lack. r²SCAN+rVV10's mean errors, with their shares of the enthalpies' mean size, were 0.17 eV (5%) for 19 sublimations of halides, 0.10 eV (9%) for 13 gaseous dimers and adducts, 0.31 eV (33%) for 9 gas reactions that each exchange two to four F for Cl (half of it from InF₃ alone) and 0.33 eV (35%) for 4 reactions that form gaseous acetylacetonates. In the first two groups its values mostly lie above the enthalpies. On r²SCAN+rVV10's structures the four shares were 4, 8, 50 and 52% in HSE06-D3(BJ); 11, 10, 39 and 46% in rev-vdW-DF2; 43, 42, 41 and 53% in RPBE; 4, 5, 35 and 24% in ωB97M-V.", "Energies are electronic ones, extrapolated to no smearing, with no zero-point, thermal or entropy terms and no spin–orbit coupling. They hold for this slab and coverage, and the slab's size wasn't varied for this case.", "These are differences between minima. No barrier was calculated, nor any decomposition of the ligands, and each gas is the one written molecule, though some would condense or form larger ones."], "values": [{"quantity": "energy to take up the last ligand from its acid", "definition": "[the starting surface] + CH₃SH → [the surface with 1 SCH₃ on its Y atom and 1 H on its O atoms]", "eV": {"r²SCAN+rVV10": -2.04, "HSE06-D3(BJ)": -2.16, "rev-vdW-DF2": -1.81, "RPBE": -1.23, "ωB97M-V": -2.1}, "agreement": "The 4 methods with dispersion agree on the sign, and span 0.35 eV, or 17% of r²SCAN+rVV10's value. RPBE, without dispersion, has the same sign as r²SCAN+rVV10."}], "notes": ["In the search for the surface with 1 SCH₃ on its Y atom and 1 H on its O atoms, the learned potential met a form 0.60 eV below its own lowest, in which a ligand was no longer bonded to the reacting atom, and which DFT didn't calculate. That form was passed over, so the state may be metastable.", "With 1 SCH₃, 1 of the surface's own O has changed site. That state's energy includes this, on which the methods can differ much."], "states": {"about": "All of these are r²SCAN+rVV10's, unless a key names another method. An atom's number is its place in the cell, and a bonded neighbour is any atom within about 1.3 times the sum of the covalent radii. A slab's gap and edges are those of the whole thin slab at its k-points, surface states and underside included, so they aren't the material's own. The dipole is the whole cell's, and is positive where its positive end is on top. Numbers differ from state to state. Positions are those of the reacting atom, its ligands and their bonded neighbours, or of the atoms around a vacancy, with the vacuum along +z.", "each": [{"state": "the starting surface", "formula": "Y₄₈O₇₂", "bonded_neighbours_Å": {"Y106": "O115 2.18, O80 2.20, O111 2.24, O109 2.24, O88 2.40"}, "bonds_that_tie_it_to_the_surface_Å": {"Y106": [2.18, 2.2, 2.24, 2.24, 2.4]}, "bader_charges_e": {"Y106": 2.19}, "gap_eV": {"r²SCAN+rVV10": 3.51, "HSE06-D3(BJ)": 4.38}, "band_edges_from_the_vacuum_eV": {"r²SCAN+rVV10": {"highest_filled": -5.7, "lowest_empty": -2.19}, "HSE06-D3(BJ)": {"highest_filled": -6.37, "lowest_empty": -1.99}}, "dipole_e_Å": 0.0, "positions_Å": "O80 9.28 3.36 11.06; O88 9.46 0.75 12.39; Y106 9.36 3.00 13.22; O109 7.29 2.23 13.59; O111 9.39 5.20 13.59; O115 11.37 2.33 13.72"}, {"state": "the surface with 1 SCH₃ on its Y atom and 1 H on its O atoms", "formula": "Y₄₈CH₄SO₇₂", "other_starts_relaxed_by_dft_lie_higher_by_eV": [0.31, 0.67, 0.8, 0.84, 0.92], "bonded_neighbours_Å": {"Y106": "O109 2.13, O80 2.19, O111 2.21, O88 2.29, S122 2.76", "H121": "O115 0.96"}, "bonds_that_tie_it_to_the_surface_Å": {"Y106": [2.13, 2.19, 2.21, 2.29]}, "ligands'_bonds_to_metal_atoms_Å": ["SCH₃: S122–Y98 2.94, S122–Y103 2.81, S122–Y106 2.76"], "rise_from_its_starting_place_Å": -0.02, "bader_charges_e": {"Y106": 2.15, "S122": -0.81, "sum over the ligands": -0.74}, "gap_eV": {"r²SCAN+rVV10": 3.52, "HSE06-D3(BJ)": 4.39}, "band_edges_from_the_vacuum_eV": {"r²SCAN+rVV10": {"highest_filled": -5.53, "lowest_empty": -2.02}, "HSE06-D3(BJ)": {"highest_filled": -6.2, "lowest_empty": -1.81}}, "dipole_e_Å": 0.17, "positions_Å": "O80 9.25 3.43 11.05; O88 9.61 0.97 12.41; Y98 13.44 3.11 12.94; Y103 11.43 -0.08 13.33; Y106 9.14 3.06 13.20; O109 7.24 2.18 13.58; O111 9.35 5.23 13.61; O115 9.48 -1.20 14.34; H121 9.50 -1.24 15.30; S122 11.29 2.32 14.77; C123 12.01 3.22 16.18; H124 11.30 3.21 17.01; H125 12.22 4.24 15.87; H126 12.93 2.72 16.47"}, {"state": "CH₃SH", "formula": "CH₄S", "bonded_neighbours_Å": {"H1": "S2 1.34"}, "bader_charges_e": {"H1": -0.06, "S2": 0.02}}]}, "run_times": ["r²SCAN+rVV10 relaxation in our DFT code, with the learned potential PET-MAD choosing the steps, 7 runs (120 to 126 atoms): 65 to 278 s each on 16 vCPUs (AMD EPYC, Intel Xeon).", "r²SCAN+rVV10 single point in our DFT code, with a search for lower electronic states, 7 runs (120 to 126 atoms): 150 to 280 s each on 16 vCPUs (AMD EPYC, Intel Xeon 6975P-C).", "search for low forms with the learned potential PET-MAD and D3(BJ), 4 runs (122 to 126 atoms): 1,667 to 4,353 s each on 16 vCPUs (AMD EPYC, Intel Xeon).", "search for low forms with the learned potential PET-MAD and D3(BJ) (120 atoms): 2,345 s on 32 vCPUs (AMD EPYC).", "rev-vdW-DF2 single point in our DFT code, with a search for lower electronic states, 2 runs (120 to 126 atoms): 75 to 151 s each on 16 vCPUs (AMD EPYC, Intel Xeon).", "RPBE single point in our DFT code, with a search for lower electronic states, 2 runs (120 to 126 atoms): 60 to 87 s each on 16 vCPUs (AMD EPYC, Intel Xeon 6975P-C).", "HSE06-D3(BJ) single point in our DFT code, with a search for lower electronic states (120 atoms): 18 s on one H200.", "ωB97M-V single point in our DFT code, with a search for lower electronic states (120 atoms): 44 s on one H200.", "HSE06-D3(BJ) single point in our DFT code, with a search for lower electronic states (126 atoms): 25 s on one H100.", "ωB97M-V single point in our DFT code, with a search for lower electronic states (126 atoms): 77 s on one H100.", "search for a molecule's low forms with the learned potential OrbMol-v2 (6 atoms): 11 s on 8 vCPUs (AMD EPYC).", "r²SCAN+rVV10 relaxation of a molecule in our DFT code, with the learned potential OrbMol-v2 choosing the steps (6 atoms): 18 s on 16 vCPUs (AMD EPYC).", "r²SCAN+rVV10 single point of a molecule in our DFT code, with a search for lower electronic states (6 atoms): 41 s on 8 vCPUs (AMD EPYC).", "rev-vdW-DF2 single point of a molecule in our DFT code, with a search for lower electronic states (6 atoms): 25 s on 8 vCPUs (AMD EPYC).", "RPBE single point of a molecule in our DFT code, with a search for lower electronic states (6 atoms): 13 s on 8 vCPUs (AMD EPYC).", "HSE06-D3(BJ) single point of a molecule in our DFT code, with a search for lower electronic states (6 atoms): 25 s on 8 vCPUs (AMD EPYC).", "ωB97M-V single point of a molecule in our DFT code, with a search for lower electronic states (6 atoms): 85 s on 8 vCPUs (AMD EPYC)."]}